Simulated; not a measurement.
{"formula": "HgSe", "space_group": "P3_221", "property": "point defect", "of": {"defect": "Hg vacancy"}, "method": {"name": "r²SCAN+rVV10 supercell at one k-point, searched from several starting structures in PBEsol, corrected for its size, and set against HSE06's band edges", "program": "VASP 6.6.1, with our DFT code for the band edges and the permittivity, and pydefect 0.10.1 for the correction", "known_error": "This sort of defect wasn't checked systematically, but donors' levels deeper than 0.1 eV were 0.4 eV from measured ones on average, and anion vacancies' 0.6 eV, and localised holes were up to 0.8 eV too deep; formation energies were 0.5 eV off for Schottky and Frenkel pairs, nearly all in halides, and a like calculation of neutral oxygen vacancies was 0.8 eV off."}, "notes": ["Charges from +2 to −2 were calculated, in a supercell of 54 atoms whose images lie 12.3 Å apart. There, at one mean-value k-point, away from Γ, VASP relaxed 23 defect structures with PBEsol, and then, with r²SCAN+rVV10, the best at each charge that the defect held. A relaxation stops, often at its first step in the second functional, once it is predicted to gain under 4 meV more in the first or 8 meV in the second, and that gain is counted. One that runs out of steps may have up to 50 meV left. The size correction (after Kumagai and Oba) uses a static permittivity of 20 to 29 by axis.", "At a charge of 0 or above, the vacancy's holes can bond the anions around it in many ways. So further starting structures brought those anions together, or moved one towards the empty site. The most promising new structures, if any, were also relaxed in r²SCAN+rVV10, and count where it finds them clearly lower. A still lower one isn't ruled out.", "The remaining notes are on the crystal's structure and ground state.", "Without spin–orbit coupling, a narrow gap in r²SCAN+rVV10 of a compound of Sb, Te, Hg or Tl can be too wide as well as too narrow."], "caution": "Some of these results are doubtful; see the notes after them.", "values": {"host_band_gap_eV": 1.42, "stable_charges": [2, 0, -1, -2], "transition_levels": [{"charges": "+2/0", "above_valence_band_eV": 0.48, "below_conduction_band_eV": 0.94}, {"charges": "0/-1", "above_valence_band_eV": 0.56, "below_conduction_band_eV": 0.86}, {"charges": "-1/-2", "above_valence_band_eV": 0.59, "below_conduction_band_eV": 0.83, "kind": "hole localised at the defect"}], "formation_energy_with_fermi_level_at_valence_band_top_eV": {"+2": 0.41, "+1": 1.46, "0": 1.37, "-1": 1.93, "-2": 2.52}, "formation_energy_with_fermi_level_in_mid_gap_eV": 1.1, "growth_for_these_energies": {"favours_the_defect": "most", "chemical_potentials_from_elements_at_0_K_eV": {"Hg": -0.51}, "in_equilibrium_with": ["elemental Se"]}, "opposite_growth": {"chemical_potentials_from_elements_at_0_K_eV": {"Hg": 0.0}, "in_equilibrium_with": ["elemental Hg"], "adds_to_formation_energy_eV": 0.51}, "unpaired_electrons": {"+2": 0, "0": 0, "-1": 1, "-2": 0}}, "structure": {"cell": {"a": 4.299, "c": 9.793}, "sites": [["Hg", "3a", 0.3041, 0, "2/3"], ["Se", "3b", 0.4857, 0, "1/6"]], "relaxed_in": "r²SCAN+rVV10", "starting_structure": "a calculated one from the Materials Project"}, "ground_state": {"method": "r²SCAN+rVV10", "program": "our DFT code", "energy_above_hull_meV_per_atom": 0, "magnetic_order": "none"}, "notes_on_the_results": {"notes": ["Aligned by the mean electrostatic potential, HSE06's valence-band top lies 0.24 eV below r²SCAN+rVV10's, and its conduction-band bottom 0.16 eV above r²SCAN+rVV10's, whose gap is 1.02 eV with the supercell's settings. These values leave out spin–orbit coupling, which narrows the ground state's gap by 0.02 eV. Unless it is said below, a deep level stays put while those edges move, so its depth changes by that edge's shift.", "The level (+2/0) takes more than one electron at once (negative U), and there the charge +1 lies 0.57 eV higher. At the level (−1/−2) the hole is localised on a pair of Se that were 3.99 Å apart. Its energy is taken from the orbital that it empties, in the distorted cell with that orbital filled, since r²SCAN would spread it out, and moves with the valence-band top from r²SCAN to HSE06. In our tests holes that spread this far over their neighbours came out 0.2 to 0.3 eV too deep in a cell of the usual size.", "At a charge of −2, its 2 nearest Se (at first 2.52 Å away) move about 0.05 Å inwards. At a charge of 0, one Se atom nearby moves 1.2 Å towards the site, and then has 1 Se at 2.44 Å and 2 Hg at 2.64 to 2.74 Å. At a charge of +2, one Se atom nearby moves 2.4 Å, into the empty site, and then has 2 Se at 2.33 to 2.41 Å. At a charge of −1 the defect has the localised hole. It is shared by two Se, which close from 3.99 to 3.75 Å and hold 27% and 25% of its orbital.", "The following capture's numbers are only for information, and aren't settled, since the carrier is loosely trapped, and in GaN such a one's emission came out 0.8 eV too low. At a charge of −1 the defect can capture an electron from the conduction-band bottom, which frees 0.83 eV. The atoms then move, by 6.1 amu^½ Å in mass-weighted distance, and give 0.32 eV to phonons, so the emission peaks at 0.51 eV. Of that relaxation, 0.14 eV is the correction for the cell's size, mostly for the ions' polarisation beyond it. The motion and its forces are only those within the cell. By the forces that set off that motion, the phonons' mean energy is 11 meV, and so the Huang–Rhys factor is 28. That makes the band 0.14 eV wide at half its height in the cold, and 0.30 eV at 300 K. The two states' parabolas cross 0.21 eV up, which is the classical barrier to capture without light. Any error in HSE06's gap passes into these energies.", "With the Fermi level less than 0.16 eV below the conduction-band bottom its energy is below zero, so it would form until it had pushed the Fermi level back.", "The charge −1 is stable by only 0.01 eV, which is within this method's error, so it may not be stable at all. Only the nearest neighbours are listed, so longer bonds may be left out."]}, "run_times": {"this_property": ["Our DFT code, r²SCAN single point, 2 runs (6 atoms): 6 s (81 k-points) and 8 s (243 k-points) on 4 vCPUs.", "Our DFT code, r²SCAN single point with band energies, 5 runs (6 atoms): from 3 s (81 k-points, bands at 19 k-points) to 16 s (81 k-points, bands at 69 k-points) on 4 vCPUs, summing to 39 s.", "Our DFT code, HSE06 single point with band energies (6 atoms, 144 k-points, bands at 2 k-points): 47 s on 16 vCPUs (AMD EPYC).", "Our DFT code, r²SCAN DFPT Γ-point phonons, permittivity and Born charges with their ground state (6 atoms, 196 k-points, further k-points of its own for the field's response): 79 s on 4 vCPUs (AMD EPYC 9R45).", "pydefect, finite-size charge corrections, 27 runs: 1 to 5 s each on 4 vCPUs, summing to 68 s.", "Its runs, timed or not, include those on the perfect crystal, and any on an element, but not those behind its hull of competing phases."]}}